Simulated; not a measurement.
{"formula": "ZnAl2TeSe3", "space_group": "P1", "property": "Raman spectrum", "method": {"name": "harmonic modes at Γ, from force constants by displacements in r²SCAN+rVV10, and Born charges and Raman tensors by perturbation theory in r²SCAN, with Placzek's formula for a powder's areas at 532 nm and 300 K, off resonance", "program": "The DFT code, with our own scripts for the modes, their symmetries and their areas", "known_error": "In our tests on 40 insulators, half of 110 measured Raman lines were met within 1.4%, and nine in ten within 7%; the line of largest area was the one that is measured strongest in 8 of 10 crystals (whose spectra we took from memory), and no efficiency was set against a measured one."}, "notes": ["Strongest means of largest area. Widths aren't calculated, and a narrow line may stand taller.", "Only a few kinds of bond are examined in naming a mode's motion, so it may also stretch others.", "Stability away from Γ wasn't calculated.", "The values leave out spin–orbit coupling.", "The remaining notes are on the crystal's structure and ground state.", "The gap in r²SCAN+rVV10 is typically 20 to 30% too narrow, by our tests."], "caution": "Some of these results are doubtful; see the notes after them.", "values": {"lines_allowed_by_symmetry": 18, "strongest_line_cm-1": 136, "strongest_line_percent_of_area": 33, "strongest_line_efficiency_1e-9_per_cm_per_sr": 1000, "total_efficiency_1e-9_per_cm_per_sr": 3000, "lines": [{"frequency_cm-1": 75, "symmetry": "A", "area_percent_of_strongest": 19, "kinetic_energy_and_motion": "Se 37%, Te 32%, Zn 26%"}, {"frequency_cm-1": 82, "symmetry": "A", "area_percent_of_strongest": 19, "kinetic_energy_and_motion": "Se 57%, Zn 25%"}, {"frequency_cm-1": 96, "symmetry": "A", "area_percent_of_strongest": 9, "kinetic_energy_and_motion": "Zn 37%, Se 28%, Te 24%"}, {"frequency_cm-1": 110, "symmetry": "A", "area_percent_of_strongest": 9, "kinetic_energy_and_motion": "Se 45%, Te 34%"}, {"frequency_cm-1": 118, "symmetry": "A", "area_percent_of_strongest": 13, "kinetic_energy_and_motion": "Se 63%, Al 16%"}, {"frequency_cm-1": 126, "symmetry": "A", "area_percent_of_strongest": 97, "kinetic_energy_and_motion": "Se 67%, Te 24%"}, {"frequency_cm-1": 136, "symmetry": "A", "area_percent_of_strongest": 100, "kinetic_energy_and_motion": "Se 91%"}, {"frequency_cm-1": 171, "symmetry": "A", "area_percent_of_strongest": 6, "kinetic_energy_and_motion": "Se 46%, Te 35%, Zn 18%"}, {"frequency_cm-1": 187, "symmetry": "A", "area_percent_of_strongest": 5, "kinetic_energy_and_motion": "Se 53%, Zn 44%; stretches Zn–Se"}, {"frequency_cm-1": 191, "symmetry": "A", "area_percent_of_strongest": 7, "kinetic_energy_and_motion": "Se 46%, Zn 45%; stretches Zn–Se"}, {"frequency_cm-1": 199, "symmetry": "A", "area_percent_of_strongest": 3, "kinetic_energy_and_motion": "Se 82%"}, {"frequency_cm-1": 209, "symmetry": "A", "area_percent_of_strongest": 4, "kinetic_energy_and_motion": "Se 54%, Zn 41%; stretches Zn–Se"}, {"frequency_cm-1": 308, "symmetry": "A", "area_percent_of_strongest": 2, "kinetic_energy_and_motion": "Al 79%; stretches Al–Se"}, {"frequency_cm-1": 323, "symmetry": "A", "area_percent_of_strongest": 3, "kinetic_energy_and_motion": "Al 82%, Se 15%; stretches Al–Se"}, {"frequency_cm-1": 332, "symmetry": "A", "area_percent_of_strongest": 2, "kinetic_energy_and_motion": "Al 79%, Se 20%; stretches Al–Se"}, {"frequency_cm-1": 353, "symmetry": "A", "area_percent_of_strongest": 1, "kinetic_energy_and_motion": "Al 85%; stretches Al–Se"}, {"frequency_cm-1": 362, "symmetry": "A", "area_percent_of_strongest": "<1", "kinetic_energy_and_motion": "Al 86%; stretches Al–Se"}, {"frequency_cm-1": 371, "symmetry": "A", "area_percent_of_strongest": "<1", "kinetic_energy_and_motion": "Al 88%; stretches Al–Se"}], "optical_modes_by_where_symmetry_allows_them": {"Raman and infrared": "18A"}, "mean_electronic_permittivity": 6.14}, "structure": {"cell": {"a": 5.656, "b": 5.677, "c": 6.763, "alpha": 113.44, "beta": 113.76, "gamma": 91.06}, "sites": [["Zn", "1a", 0, 0, 0], ["Al", "1a", 0.2241, 0.7376, 0.4853], ["Al", "1a", 0.4845, 0.5175, 0.0025], ["Te", "1a", 0.618, 0.1393, 0.7199], ["Se", "1a", 0.1069, 0.6142, 0.7402], ["Se", "1a", 0.377, 0.3851, 0.2583], ["Se", "1a", 0.8605, 0.882, 0.2575]], "relaxed_in": "r²SCAN+rVV10", "starting_structure": "a calculated one from the Open Quantum Materials Database"}, "ground_state": {"method": "r²SCAN+rVV10", "program": "dft", "energy_above_hull_meV_per_atom": 14, "magnetic_order": "none"}, "notes_on_the_results": {"notes": ["The line at 126 cm⁻¹ is 97% as strong as the strongest, so a small error could make them change places.", "In the vibration at 136 cm⁻¹, with the largest move of an atom taken as 0.1 Å, the first-order changes of length include +0.01 to +0.03 Å for Al–Se (2.40 to 2.41 Å long), +0.01 to +0.04 Å for Zn–Se (2.47 to 2.48 Å long), +0.01 to +0.02 Å for Al–Te (2.60 to 2.61 Å long) and +0.02 Å for Zn–Te (2.62 Å long).", "For the three strongest lines, the sites with at least 15% of the kinetic energy are: Se2 (46%) and Se3 (42%) in the A line at 136 cm⁻¹; Se1 (56%) and Te (24%) in the A line at 126 cm⁻¹; Zn (25%), Se2 (24%) and Se3 (23%) in the A line at 82 cm⁻¹. An element's sites are numbered in the structure's order.", "With a least direct gap of only 2.41 eV in r²SCAN+rVV10, the Raman strengths are rough, and in our test a gap of 1.2 eV gave ZnO the wrong strongest line. They grow fast as a gap narrows, so any error in the gap shows in them, and a laser of 2.33 eV that is near the real gap, or above it, gives other strengths, by resonance.", "Polar modes are given at their transverse frequencies, with only the Raman area that is scattered within about 15 cm⁻¹ of those. Their longitudinal and oblique waves scatter at other frequencies, up to 388 cm⁻¹, and are left out of the lines, the total and the shares."]}, "run_times": {"this_property": ["r²SCAN+rVV10 finite-difference Γ-point phonons with their ground state (7 atoms, 100 k-points): 2.1 min on 16 vCPUs (AMD EPYC).", "r²SCAN DFPT permittivity and Born charges with their ground state (7 atoms, 100 k-points, further k-points of its own for the field's response): 61 s on 16 vCPUs (AMD EPYC).", "r²SCAN DFPT Raman tensors and χ⁽²⁾ with their ground state (7 atoms, 4×4×4 k-mesh, 294-point k-mesh for the density and further k-points of its own for the field's response): 5.6 min on 16 vCPUs (Intel Xeon).", "Together these used 2.3 vCPU-hours."]}}